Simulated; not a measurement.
{"formula": "LuBi2O4Br", "space_group": "P4/mmm", "property": "band gap under pressure", "method": {"name": "r²SCAN, from cells of slightly less and more volume with the shape and atoms relaxed, at 0 K", "program": "dft", "known_error": "In our tests of r²SCAN on nine mostly stiff crystals without moments, the gap's dE/d ln V was on average 1.0 eV from the measured one and its dE/dP 7 meV per GPa, though a soft crystal's error per GPa can be many times that."}, "notes": ["The slopes leave out spin–orbit coupling, which can change them.", "The remaining notes are on the crystal's structure and ground state.", "The gap in r²SCAN is typically 20 to 30% too narrow, by our tests.", "With spin–orbit coupling a gap in r²SCAN is usually too narrow, so it needn't be nearer the real one than the gap without."], "structure": {"cell": {"a": 3.848, "c": 9.24}, "sites": [["Lu", "1a", 0, 0, 0], ["Bi", "2h", 0.5, 0.5, 0.2662], ["O", "4i", 0, 0.5, 0.1453], ["Br", "1b", 0, 0, 0.5]], "relaxed_in": "r²SCAN", "starting_structure": "a measured one from the Crystallography Open Database"}, "values": {"gap_slope_with_pressure_meV_per_GPa": -34.8, "gap_slope_with_log_volume_eV": 2.39, "least_direct_gap_slope_with_log_volume_eV": 1.81, "hydrostatic_bulk_modulus_GPa": 68.6}, "ground_state": {"method": "r²SCAN", "program": "dft", "energy_above_hull_meV_per_atom": 0, "band_gap_eV": 1.9, "band_gap_with_spin_orbit_eV": 1.66, "magnetic_order": "none"}, "notes_on_the_results": {"notes": ["With 2% less and more volume (steps of 0.02 in ln V), and the shape and atoms relaxed, the pressure changes by +1.44 and −1.30 GPa, which is a bulk modulus of 68.6 GPa. Each 1% of volume changes a by 0.17% and c by 0.66%.", "The r²SCAN gap changes by −50 meV when squeezed and by +46 meV when stretched, so dE/d ln V is 2.39 eV and dE/dP is −34.8 meV per GPa.", "The least direct gap changes by −39 meV when squeezed and by +34 meV when stretched, so its dE/d ln V is 1.81 eV and its dE/dP is −26.4 meV per GPa."]}, "run_times": {"this_property": ["r²SCAN relaxation in a fixed cell, 5 runs (8 atoms, 294 k-points): from 11 s (1 step) to 21 s (4 steps) on 4 vCPUs (AMD EPYC), summing to 79 s.", "r²SCAN single point with band energies, 3 runs (8 atoms, 72 k-points, bands at 25 k-points): 7 to 9 s each on 4 vCPUs (AMD EPYC), summing to 23 s.", "Together these used 6.8 vCPU-minutes."]}}